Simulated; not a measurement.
{"formula": "TbAs", "space_group": "Fm-3m", "property": "Seebeck coefficient against doping and temperature", "of": {"carriers": "holes"}, "method": {"name": "Boltzmann equation at a constant relaxation time, on HSE06's bands without spin–orbit coupling, as our own script fitted them to its levels and r²SCAN's", "program": "Our DFT code and BoltzTraP2 26.3.1", "known_error": "In our tests on five undoped semimetals at 300 K, it had the wrong sign in two, and missed the measured coefficients by 8 to 79 μV/K, while it gave another, Fe₂VAl, a false gap of about 1 eV. In later tests with our DFT code on ScAs and WSi₂, whose bands overlap by over 1 eV, it had the right signs, and missed their small coefficients by up to 7 μV/K. Our only test on a doped crystal whose bands overlap by over 0.1 eV in r²SCAN was Cu₃SbSe₄, which is really a semiconductor, and there it missed measured coefficients by up to 370 μV/K. Those tests were with spin–orbit coupling."}, "notes": ["Each mass is that of one parabolic band with as many holes and the same conductivity or Seebeck coefficient. Those are of the holes alone, and count the undoped crystal's own among them.", "While one sign of carrier conducts, the coefficient depends on how the relaxation time changes with energy, and not on its length. The second set of values has scattering in proportion to the density of states, which in doped crystals missed measurements by more, nearly always falling short, and sometimes had the wrong sign. Among undoped semimetals it had the measured sign in CoSi, NbP, NbAs, TaAs and ScAs, but on r²SCAN's bands not in Fe₂VAl.", "Doping only moves the Fermi level in the static crystal's bands, which is crude at 10²¹ per cm³. Phonon drag and polarons are left out, and whether the crystal can be so doped or so heated isn't calculated.", "The remaining notes are on the crystal's structure and ground state.", "Tb is calculated as trivalent, with its 4f electrons held in the core, so their moment and levels are left out. Its PAW file is pslibrary's, regenerated with an added f projector that was set by agreement with VASP."], "caution": "Some of these results are doubtful; see the notes after them.", "values": {"net_doping_per_cm3": [1e+18, 1e+19, 1e+20, 1e+21], "seebeck_coefficient_microvolt_per_K": {"300 K": [-6, -6, -5, 13], "600 K": [-10, -10, -7, 24], "900 K": [-13, -12, -8, 32]}, "seebeck_coefficient_with_scattering_by_density_of_states_microvolt_per_K": {"300 K": [-6, -6, -6, 4], "600 K": [-8, -8, -7, 6], "900 K": [-9, -9, -7, 5]}, "conductivity_over_relaxation_time_1e18_per_ohm_m_s": {"300 K": [78, 78, 76, 95], "600 K": [79, 79, 77, 96], "900 K": [82, 82, 80, 98]}, "undoped_seebeck_coefficient_microvolt_per_K": {"300 K": -6, "600 K": -10, "900 K": -13}, "undoped_seebeck_coefficient_with_scattering_by_density_of_states_microvolt_per_K": {"300 K": -6, "600 K": -8, "900 K": -9}, "undoped_conductivity_over_relaxation_time_1e18_per_ohm_m_s": {"300 K": 78, "600 K": 79, "900 K": 82}, "undoped_carriers_of_each_sign_per_cm3": {"300 K": 2.7e+20, "600 K": 2.8e+20, "900 K": 3e+20}, "fermi_level_below_the_valence_band_top_eV": {"300 K": [0.37, 0.38, 0.41, 0.72], "600 K": [0.37, 0.38, 0.41, 0.72], "900 K": [0.37, 0.38, 0.41, 0.71]}, "conductivity_mass_in_electron_masses": {"300 K": [0.22, 0.22, 0.23, 0.3], "600 K": [0.23, 0.23, 0.24, 0.3], "900 K": [0.24, 0.24, 0.24, 0.31]}, "seebeck_mass_in_electron_masses": {"300 K": [0.36, 0.36, 0.37, 0.51], "600 K": [0.39, 0.4, 0.41, 0.51], "900 K": [0.42, 0.42, 0.43, 0.53]}, "highest_power_factor_over_relaxation_time_1e10_W_per_m_K2_s": {"300 K": 1.7, "600 K": 5.4, "900 K": 10}, "doping_at_that_power_factor_per_cm3": {"300 K": 1e+21, "600 K": 1e+21, "900 K": 1e+21}, "seebeck_coefficient_at_that_power_factor_microvolt_per_K": {"300 K": 13, "600 K": 24, "900 K": 32}, "overlap_of_these_bands_eV": 0.7}, "structure": {"cell": {"a": 5.835}, "sites": [["Tb", "4a", 0, 0, 0], ["As", "4b", 0.5, 0.5, 0.5]], "relaxed_in": "r²SCAN", "starting_structure": "a measured one from the Crystallography Open Database"}, "ground_state": {"method": "r²SCAN", "program": "our DFT code", "energy_above_hull_meV_per_atom": 0, "magnetic_order_without_4f_moments": "none"}, "notes_on_the_results": {"notes": ["The bands are r²SCAN's, corrected by a fit to HSE06's own levels at 58 k-points. Near the edges the fit misses a point that is left out of it by about 2 meV, on average.", "The bands have an overlap of 0.70 eV, against an overlap of 0.72 eV in r²SCAN. A narrow gap or an overlap can change much with the method, and these results with it. The 4f electrons of Tb are held in the core. That leaves out their moments, which would scatter the carriers, and their levels, which may lie in the gap and trap them.", "Within 0.3 eV of their top, the valence bands have maxima at Γ (one valley, shared by 3 bands).", "These bands leave out spin–orbit coupling, which our DFT code can't give with the PAW files that we made to hold 4f in the core. It would change the coefficient wherever it splits or moves a band's edge, and may well split the holes', which several bands share. In VASP's r²SCAN, the bands have an overlap of 0.84 eV with it, and an overlap of 0.69 eV without.", "BoltzTraP2 interpolated the bands from 463 k-points that symmetry leaves distinct, and misses further points in and around the overlap by about 3 meV.", "If the real crystal has a gap, even HSE06 may leave it too narrow or closed, since the structure was relaxed without one, which can move the bonds that set it.", "The undoped crystal's own electrons and holes change the coefficient by 10 μV/K or more up to 10²⁰ per cm³ at 300 K, up to 10²⁰ at 600 K and up to 10²¹ at 900 K, and the second set's often at heavier doping and lower temperature too. Those values, of which some even have their sign reversed, hang on the overlap, and on giving electrons and holes the same relaxation time.", "The undoped values hang on the overlap, and the coefficient above all on the assumption that electrons and holes have the same relaxation time.", "The highest power factor is sought among the dopings of 10¹⁷ to 10²¹ per cm³ that give the coefficient the carriers' own sign, and leave the Fermi level within 0.5 eV of the overlap. At 300, 600 and 900 K it is still rising at one of those limits. At 300, 600 and 900 K its coefficient is under 100 μV/K in size, so the carriers' own conduction of heat would leave a poor thermoelectric."]}, "run_times": {"this_property": ["Our DFT code, r²SCAN single point with band energies, 6 runs (2 atoms, 1,024 k-points): from 4 s (bands at 10 k-points) to 8 s (bands at 162 k-points) on 4 vCPUs (AMD EPYC), summing to 34 s.", "Gaussian-process model of a hybrid's correction to the bands, 3 runs: 2 to 3 s each on 4 vCPUs (AMD EPYC), summing to 7 s.", "Our DFT code, HSE06 single point with band energies, 2 runs (2 atoms, 5×5×5 k-mesh, light settings): 34 s (bands at 20 k-points) and 43 s (bands at 28 k-points) on 16 vCPUs (AMD EPYC).", "BoltzTraP2, band interpolation and Boltzmann transport (2 atoms, 4 bands, 463 irreducible k-points): 31 s on 4 vCPUs (AMD EPYC).", "BoltzTraP2, band interpolation and search for valleys (2 atoms, 4 bands, 463 irreducible k-points): 37 s on 4 vCPUs (AMD EPYC).", "Together these used 28 vCPU-minutes."]}}